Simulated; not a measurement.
{"formula": "LiTaO3", "space_group": "R3c", "property": "point defect", "of": {"defect": "Li vacancy"}, "method": {"name": "HSE06 supercell at one k-point, with the atoms relaxed from where r²SCAN left them after a search in PBEsol, and corrected for its size, with r²SCAN's changes of energy in a larger supercell of 190 atoms", "program": "VASP 6.6.1, with our DFT code for the band gap and the permittivities, and pydefect 0.10.1 for the correction", "known_error": "This sort of defect wasn't checked systematically, but donors' levels deeper than 0.1 eV were 0.3 eV from measured ones on average, and anion vacancies' 0.5 eV; it binds localised holes less deeply than our study in r²SCAN, by up to 2 eV in the widest gaps; those tests had no larger supercell and no relaxation in the hybrid."}, "notes": ["Charges from +3 to −1 were calculated, in a supercell of 80 atoms whose images lie 10.3 Å apart. There, at one mean-value k-point, away from Γ, VASP relaxed 13 defect structures with PBEsol, and then, with r²SCAN, the best at each charge that the defect held. A relaxation stops, often at its first step in the second functional, once it is predicted to gain under 4 meV more in the first or 8 meV in the second, and that gain is counted. One that runs out of steps may have up to 50 meV left. The size correction (after Kumagai and Oba) uses a static permittivity of 33 to 39 by axis.", "Only the nearest neighbours are listed, so longer bonds may be left out.", "In such a compound of Ta, HSE06's gap may be too wide as well as too narrow, and the levels' depths err with it.", "The remaining notes are on the crystal's structure and ground state.", "In a wide-gap oxide of Ti, V, Nb, Ta, Mo or W, the gap in r²SCAN is typically 0 to 15% below the measured edge of absorption, by our tests.", "With spin–orbit coupling a gap in r²SCAN is usually too narrow, so it needn't be nearer the real one than the gap without."], "caution": "Some of these results are doubtful; see the notes after them.", "structure": {"cell": {"a": 5.136, "c": 13.8}, "sites": [["Li", "6a", 0, 0, 0], ["Ta", "6a", 0, 0, 0.2168], ["O", "18b", 0.0471, 0.3437, 0.2856]], "relaxed_in": "r²SCAN", "starting_structure": "a measured one from the Crystallography Open Database"}, "values": {"host_band_gap_eV": 5.41, "stable_charges": [2, 1, -1], "further_charges_may_be_stable": true, "transition_levels": [{"charges": "+2/+1", "above_valence_band_eV": 0.81, "below_conduction_band_eV": 4.59}, {"charges": "+1/-1", "above_valence_band_eV": 0.87, "below_conduction_band_eV": 4.54}]}, "ground_state": {"method": "r²SCAN", "program": "our DFT code", "energy_above_hull_meV_per_atom": 0, "magnetic_order": "none"}, "notes_on_the_results": {"notes": ["VASP then relaxed the perfect cell and five of the defect's structures in HSE06, on the same lattice. The perfect cell's atoms moved by up to 0.02 Å, which gained 0.08 eV, and the defect's structures were given the same moves beforehand. The valence-band top is the perfect cell's highest level, moved by r²SCAN's step from its k-point to the true top. The gap of 5.41 eV is HSE06's by our DFT code on r²SCAN's structure, plus the 0.02 eV by which relaxing widened it at the cell's k-point. These values leave out spin–orbit coupling, which narrows the ground state's gap by 0.13 eV.", "With r²SCAN, VASP also relaxed the states that are stable or nearly so in a larger supercell, of 190 atoms whose images lie 13.7 Å apart, and corrected them likewise. That changed their energies by −0.01 eV at +1, −0.01 eV at 0 and −0.01 eV at −1. HSE06 wasn't run in that cell, and its energies at those charges are given the same changes.", "As the Fermi level rises through the gap, the defect's charge goes from +2 to +1, then −1. (+2/+1) lies 0.81 eV above the valence-band top and 4.59 eV below the conduction-band bottom. (+1/−1) lies 0.87 eV above the valence-band top and 4.54 eV below the conduction-band bottom. It takes more than one electron at once, but there the charge 0 lies 0.08 eV higher, so near that a negative U isn't shown.", "Counting from the valence-band top, the study from r²SCAN's energies, in HSE06's gap of 5.39 eV on r²SCAN's structure, has (+1/0) unsettled at 0.55 eV; (0/−1) at 0.95 eV. That study's energy at a charge of 0 isn't plain r²SCAN's, whose self-interaction tends to spread a carrier. The trapped hole's energy is taken from its orbital, as calculated in the same structure without that carrier.", "At a charge of −1, its 6 nearest O (at first 2.05 to 2.28 Å away) move about 0.1 Å outwards. At a charge of +1, its 6 nearest O (at first 2.05 to 2.28 Å away) move by up to 0.3 Å outwards and 0.6 Å inwards. At a charge of +2, with one unpaired electron and 69% of the atoms' spin on one O, one O atom nearby moves 1.0 Å towards the site, and then has 1 O at 1.47 Å.", "At a charge of +3 the run of a structure that isn't among the stable ones in r²SCAN didn't finish soundly, and is left out.", "The defect's own relaxation in HSE06 gained 0.12 eV at +2, 0.03 eV at +1, 0.02 eV at 0 and 0.00 eV at −1. With self-interaction taken out, the study in r²SCAN traps a hole 0.95 eV from the valence-band top, at a charge of 0. Methods can differ by half an eV or more on such a carrier, even on one structure.", "The following capture's numbers are only for information, and aren't settled, since one of its two states isn't counted as stable. At a charge of 0 the defect can capture an electron from the conduction-band bottom, which frees 4.62 eV. The atoms then move, by 3.8 amu^½ Å in mass-weighted distance, and give 1.64 eV to phonons, so the emission peaks at 2.98 eV. Of that relaxation, 0.38 eV is the correction for the cell's size, mostly for the ions' polarisation beyond it. The motion and its forces are only those within the cell. By the forces that set off that motion, the phonons' mean energy is 51 meV, and so the Huang–Rhys factor is 32. That makes the band 0.68 eV wide at half its height in the cold, and 0.78 eV at 300 K. The two states' parabolas cross 1.4 eV up, which is the classical barrier to capture without light. Any error in HSE06's gap passes into these energies. This capture is at the level (0/−1), 0.79 eV above the valence-band top and 4.62 eV below the conduction-band bottom. That isn't among the levels above, since the state at a charge of 0 misses being stable by 0.08 eV where it comes nearest. In that state, with one unpaired electron and 77% of the atoms' spin on one O, its 6 nearest O (at first 2.05 to 2.28 Å away) move about 0.1 Å outwards.", "The study in r²SCAN has these doubts, which the hybrid hasn't tested. With the Fermi level at the valence-band top, Ta on Li's site and a distant vacancy of Ta together cost 6.0 eV less, so there this vacancy may turn into such a pair.", "The remaining notes are on the crystal's structure and ground state.", "Learned potentials relaxed some other structures of this formula and put them higher, and DFT didn't calculate them, so one may still be lower."]}, "run_times": {"this_property": ["Our DFT code, r²SCAN single point (10 atoms, 108 k-points): 4 s on 4 vCPUs (Intel Xeon 6975P-C).", "Our DFT code, HSE06 single point with band energies (10 atoms, 4×4×4 k-mesh, bands at 3 k-points): 14 s on 16 vCPUs (Intel Xeon).", "Our DFT code, r²SCAN single point with band energies (10 atoms, 6×6×6 k-mesh, bands at 4 k-points): 6 s on 4 vCPUs (AMD EPYC 9R45).", "Our DFT code, r²SCAN DFPT Γ-point phonons, permittivity and Born charges with their ground state (10 atoms, 108 k-points, 108-point k-mesh for the density and further k-points of its own for the field's response): 42 s on 4 vCPUs (Intel Xeon Platinum 8259CL).", "pydefect, finite-size charge corrections, 29 runs: 1 to 3 s each on 4 vCPUs, summing to 58 s.", "Its runs, timed or not, include those on the perfect crystal, and the semilocal search for the defect's structures."]}}